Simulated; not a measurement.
{"formula": "Pd2HfF8", "space_group": "C2/m", "property": "refractive index and optical absorption", "method": {"name": "r²SCAN by independent particles, moved to HSE06's gap, without excitons, local fields, phonons or spin–orbit coupling", "program": "dft", "known_error": "We have no test on magnets, and in our tests on 54 other crystals with direct gaps over 1.2 eV, it missed the refractive index measured below the gap by 3% on average."}, "notes": ["In a magnet one shift for all transitions is crude, and those within an ion's own shell, which colour many such crystals, are missing.", "The onsets share the error of HSE06's gap. In our one test on a magnet of a 4d or 5d metal HSE06's gap was about 2 eV wider than the measured one, and in 44 magnetic insulators of 3d metals it missed by 0.7 eV on average.", "The remaining notes are on the crystal's structure and ground state.", "r²SCAN can choose the wrong magnetic order, or give one to a crystal that really has none."], "caution": "The crystal's structure or ground state is in some doubt; see the notes after the results.", "structure": {"cell": {"a": 9.631, "b": 7.233, "c": 4.443, "beta": 96.59}, "sites": [["Pd", "4i", 0.377, 0, 0.7351], ["Hf", "2a", 0, 0, 0], ["F", "4i", 0.1534, 0, 0.7352], ["F", "4i", 0.3969, 0, 0.2407], ["F", "8j", 0.1057, 0.2013, 0.2388]], "relaxed_in": "r²SCAN", "starting_structure": "a calculated one from the Alexandria database"}, "values": {"refractive_index_at_long_wavelengths": 1.7, "electronic_permittivity": 2.89, "refractive_index_at_589_nm": 1.75, "refractive_index_at_589_nm_by_polarisation": {"along b": 1.65, "nearly perpendicular to the bc plane": 1.66, "at 4° from c": 1.92}, "birefringence_at_long_wavelengths": 0.203, "birefringence_at_589_nm": 0.268, "abbe_number": 19, "onset_of_direct_absorption_at_1_per_μm_eV": 4.0, "onset_above_band_gap_eV": 0.03, "onset_of_direct_absorption_at_10_per_μm_eV": 4.02, "direct_absorption_at_589_nm_per_μm": 0, "efficiency_of_an_ideal_solar_cell_0.5_μm_thick_by_direct_absorption_percent": 0.0}, "ground_state": {"method": "r²SCAN", "program": "dft", "energy_above_hull_meV_per_atom": 69, "magnetic_order": "antiferromagnetic"}, "notes_on_the_results": {"notes": ["Every transition is moved up by 1.83 eV, which makes the least direct gap 4.00 eV, as in HSE06. The band gap in HSE06 is 3.97 eV, and without phonons nothing is absorbed between the two.", "The transition across r²SCAN's least direct gap is weak: its Kane energy 2|p|²/m is 0.14 eV, as a mean over polarisations. No transition at that point up to 3.0 eV higher has a mean Kane energy of 1 eV. But absorption is strong just above that gap, so the transition across the least direct gap doesn't describe the edge.", "The polarisations' onsets lie close together: their spread, from where one reaches 1 per μm to where all do, is 0.05 eV.", "Up to 11 eV, the mean ε₂, smoothed by 0.1 eV, has peaks of 4.8 at 4.4 eV, 2.2 at 8.2 eV and 1.3 at 9.1 eV.", "The remaining notes are on the crystal's structure and ground state.", "Without a U, the gap in r²SCAN of a compound with moments on an open d shell can be several times too narrow."]}, "run_times": {"this_property": ["HSE06 single point with band energies (22 atoms, 24 k-points, bands at 8 k-points, spin-polarised): 93 s on 16 vCPUs (AMD EPYC).", "r²SCAN single point with independent-particle optics (22 atoms, 144 k-points, 72-point k-mesh for the optics, 214 bands, k·p interpolation between the k-points, spin-polarised): 98 s on 16 vCPUs (AMD EPYC).", "r²SCAN single point with independent-particle optics (22 atoms, 144 k-points, 1 k-point for the optics, 62 empty bands, spin-polarised): 58 s on 16 vCPUs (AMD EPYC).", "Together these used 66 vCPU-minutes."]}}